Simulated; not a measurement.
{"formula": "PuO2", "space_group": "Fm-3m", "property": "magnetic ground state among collinear orders", "method": {"name": "r²SCAN", "program": "dft", "known_error": "On compounds of Ce, Yb and the actinides in our tests, it told rightly whether a magnet has a net moment or is an antiferromagnet in 29 of 41, and gave moments to 30 of 43 that have no magnetic order."}, "notes": ["The moments are spins alone, and a site's is that within a sphere whose radius is about 0.4 of its atom's shortest bond.", "The values with spin–orbit coupling rest on a further run, with no atom moved and the spins started along c. All the others leave it out.", "A partly filled 5f shell has several states in r²SCAN, and a calculation can end in one that is up to 0.1 eV per atom above the lowest, with another gap and another ranking of the magnetic orders.", "The moments on plutonium are the spins alone, without the orbital moment, which opposes the spin and is usually as large or larger. The real moments on plutonium, and their order, may be quite different, or they may vanish.", "r²SCAN puts the filled 5f levels of plutonium too high and the empty ones too low, so the real gap may be much wider than r²SCAN's, as it was by 1.5 to 2 eV in our tests of three dioxides.", "With spin–orbit coupling a gap in r²SCAN is usually too narrow, so it needn't be nearer the real one than the gap without."], "caution": "Some of these results are doubtful; see the notes after them.", "structure": {"cell": {"a": 5.403}, "sites": [["Pu", "4a", 0, 0, 0], ["O", "8c", 0.25, 0.25, 0.25]], "relaxed_in": "r²SCAN", "starting_structure": "a measured one from the Crystallography Open Database"}, "values": {"magnetic_order": "antiferromagnetic", "kind_of_order_is_decided_in_this_method": true, "net_moment_μB_per_formula_unit": 0.0, "site_moments_μB": {"Pu": [3.63, -3.63]}, "with_spin_orbit": {"sizes_of_spin_moments_μB": {"Pu": 3.47}}, "without_it_on_the_same_k_points": {"sizes_of_spin_moments_μB": {"Pu": 3.63}}, "list_of_orders_from_another_structure_or_filling": [{"order": "parallel spins", "energy_meV_per_magnetic_atom": 0}, {"order": "spins opposed in 2/3 of the Pu–Pu pairs at 3.80 Å and 2/3 at 3.84 Å", "energy_meV_per_magnetic_atom": 1.1}, {"order": "spins opposed in 2/3 of the Pu–Pu pairs at 3.80 Å and 1/3 at 3.84 Å", "energy_meV_per_magnetic_atom": 141}, {"order": "the ground state's order (spins opposed in none of the Pu–Pu pairs at 3.80 Å and all at 3.84 Å)", "energy_meV_per_magnetic_atom": 228}]}, "measured": ["Measurements find no magnetic order, from 4 to 1,000 K, by neutron scattering and NMR (quoted by Chen and Kaltsoyannis, The Journal of Physical Chemistry C, 2022)."], "ground_state": {"method": "r²SCAN", "program": "dft", "energy_above_hull_meV_per_atom": 0}, "notes_on_the_results": {"notes": ["By their coarse meshes of k-points, the list's energies can be several meV off.", "The runs in the list of orders had another structure, spin state or filling of the orbitals than the ground state, so their energies don't measure the coupling of its spins.", "Spins are opposed in half of the Pu–Pu pairs at 3.82 Å and in all at 5.40 Å. The spins form alternating (111) layers, 3.1 Å apart.", "This is the lowest state found from 17 collinear starts. The list's distances and energies, per Pu, are from rougher runs with fewer k-points, on one structure close to the final one. With the two compared states relaxed and with the full k-points, this state lies 17.7 meV per Pu below parallel spins. In the list, the state at +228 is a metal.", "The starting structure's symmetry leaves electrons in a partly filled degenerate level, so strains that split it were tried too, and led to this state. Parallel spins weren't found with the same distortion, so the small difference between the two may hold more than a coupling of the spins.", "Spin–orbit coupling, which the search of orders leaves out, splits an f shell's levels by itself, so the real crystal may gain nothing by distorting.", "A distortion to a lower symmetry strains the crystal by up to 0.9% and shifts atoms by up to 0.03 Å, which is averaged out in the structure that is given. Before that averaging, Pu has 8 O (6 at 2.32 and 2 at 2.39 Å).", "A run with spin–orbit coupling can settle in several states, so it was started both afresh and from the saved density of a run without the coupling. The start from the density gives the values with the coupling, since it ended 62 meV per Pu atom below the fresh start, which had a gap of 0.59 eV. These starts can't rule out a still lower state. Each run that read the density was on the DFT code, and its time includes a repeat of the run that saved it."]}}